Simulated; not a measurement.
{"formula": "Ni2IBr3", "space_group": "P-3m1", "property": "relaxed structure and formation energy", "method": {"name": "r²SCAN+U+rVV10 (U = 2.4 eV on Ni)", "program": "dft", "known_error": "On oxides and halides with a U in our tests, it missed measured formation enthalpies by 0.03 eV per atom and volumes by 2% on average. Its competing phases and elements may have used any of our builds. Put on one zero, their energies agreed within 0.13 meV per atom in nine of ten, but about one magnetic run in fifty ended in another state."}, "notes": ["A learned potential took the relaxation's first steps, and DFT finished it. No distortion of lower symmetry was looked for, except any that an order of spins or orbitals brings, so the crystal may be unstable against one.", "The values with spin–orbit coupling rest on a further run, with no atom moved and the spins started along c. All the others leave it out.", "The hull is built from a list of measured and predicted phases of these elements, in the same method. Most of those were relaxed by a learned potential and then loosely by DFT, which in a few left the potential's cell as it was.", "The energies of the metals with a U, and of O₂, F₂ and Cl₂, each have a shift that is fitted to measured formation enthalpies.", "A label such as Ni1 counts that element's sites, in the structure's order.", "The formation energy is relative to Ni's fitted energy, solid I₂ and solid Br₂.", "Our list of phases has no other structure of this formula, so none was compared.", "Its gap is called direct or indirect in the zone of the magnetic cell, which is twice as large as the crystal's primitive cell and folds its bands.", "In our tests on five chlorides and bromides, the gap in r²SCAN with a U was up to 1.5 eV too narrow.", "With spin–orbit coupling a gap in r²SCAN+U+rVV10 is usually too narrow, so it needn't be nearer the real one than the gap without.", "r²SCAN+U+rVV10 can choose the wrong magnetic order, or give one to a crystal that really has none."], "caution": "Some of these results are doubtful; see the notes after them.", "structure": {"cell": {"a": 7.465, "c": 6.326}, "sites": [["Ni", "1a", 0, 0, 0], ["Ni", "3e", 0.5, 0, 0], ["I", "2d", "1/3", "2/3", 0.2598], ["Br", "6i", 0.1667, 0.8333, 0.7786]], "relaxed_in": "r²SCAN+U+rVV10 (U = 2.4 eV on Ni)", "before_relaxation": {"source": "a calculated one from the Alexandria database", "space_group": "P-3m1", "cell": {"a": 7.505, "c": 6.902}, "sites": [["Ni", "1a", 0, 0, 0], ["Ni", "3e", 0.5, 0, 0], ["I", "2d", "1/3", "2/3", 0.2354], ["Br", "6i", 0.1675, 0.8325, 0.8027]]}}, "values": {"formation_energy_eV_per_atom": -0.56, "energy_above_hull_meV_per_atom": 10, "band_gap_eV": 1.94, "gap_is_direct": false, "least_direct_gap_eV": 2.1, "density_g_per_cm3": 5.27, "volume_Å3_per_atom": 25.44, "magnetic_order": "antiferromagnetic", "kind_of_order_is_decided_in_this_method": true, "net_moment_μB_per_formula_unit": 0.0, "formation_energy_with_spin_orbit_eV_per_atom": -0.553, "band_gap_with_spin_orbit_eV": 1.72, "dimensions_of_bonding": 2, "is_polar": false, "nearest_neighbours_Å": {"Ni–Br": 2.57, "Ni–I": 2.71}, "neighbours": {"Ni1": "6 Br at 2.57 Å [NiBr₆ octahedron, angles 87 to 93°]", "Ni2": "4 Br at 2.57 Å and 2 I at 2.71 Å [NiBr₄I₂ octahedron, angles 87 to 93°]", "I": "3 Ni at 2.71 Å", "Br": "3 Ni at 2.57 Å"}, "shortest_distances_of_other_pairs_Å": {"Ni–Ni": 3.73}, "lowest_mixture_of_other_formulas": [{"formula": "NiBr2", "space_group": "R-3m", "share_of_atoms": 0.75, "formation_energy_eV_per_atom": -0.666, "structure_is_from": "the Materials Project"}, {"formula": "NiI2", "space_group": "R-3m", "share_of_atoms": 0.25, "formation_energy_eV_per_atom": -0.283, "structure_is_from": "the Materials Project"}], "energy_above_that_mixture_meV_per_atom": 10}, "notes_on_the_results": {"notes": ["Through its 6 Br, Ni1 shares edges with 6 Ni. Through its 2 I and 4 Br, Ni2 shares edges with 6 Ni.", "The strongest bonds, judged by their lengths, form layers, and the shortest contact between those is I–Br at 3.93 Å.", "Occupations of the d shells' natural orbitals, out of 1 for each spin, with U = 2.4 eV on Ni: Ni1, majority 1.00 × 5 and minority 1.00 × 3, 0.20 × 2; Ni2, majority 1.00 × 5 and minority 1.00 × 2, 0.99, 0.26, 0.19.", "Its band edges weren't searched for again with spin–orbit coupling, so its gap with that may be too wide."]}, "run_times": {"relaxation_and_ground_state": ["The learned potential PET-OMat, first guess at the structure, which DFT may not use (12 atoms): 7 s on 4 vCPUs (Intel Xeon).", "r²SCAN+U+rVV10 single point, 9 runs: from 8 s (12 atoms, 36 k-points, light settings) to 28 s (24 atoms, 18 k-points, spin-polarised, light settings) on 4 vCPUs (Intel Xeon), summing to 2.9 min.", "r²SCAN+U+rVV10 single point, 9 runs (spin-polarised, light settings): from 7 s (12 atoms, 150 k-points) to 29 s (24 atoms, 24 k-points) on 16 vCPUs, summing to 2.3 min.", "r²SCAN+U+rVV10 relaxation, 4 runs (spin-polarised): from 9 s (12 atoms, 36 k-points, 2 steps) to 21 s (24 atoms, 75 k-points, 4 steps) on 16 vCPUs, summing to 56 s.", "r²SCAN+U+rVV10 single point with band energies, 3 runs (24 atoms, spin-polarised): from 18 s (18 k-points, bands at 10 k-points) to 49 s (75 k-points, bands at 24 k-points) on 16 vCPUs (Intel Xeon), summing to 1.9 min.", "r²SCAN+U+rVV10+SOC single point with band energies (24 atoms, 18 k-points, bands at 10 k-points): 86 s on 16 vCPUs (Intel Xeon).", "Together these used 1.9 vCPU-hours."]}}